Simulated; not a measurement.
{"step": "SiF4* → SiF3* + F*", "covered_by": "F*, 20 in the cell, or 14.8 a nm²", "face": "Mo₃Si(110)", "about": "Part of a network of reactions for the thermal atomic layer deposition of Mo3Si on itself. The slab was cut from the crystal at rev-vdW-DF2's lattice (a = 4.891 Å), and is 6.7 Å thick, with its lowest 44% of atoms held and Si outermost. In rev-vdW-DF2 it had the lowest surface energy of 15 endings of 5 low-index faces that aren't polar, each in its smallest cell, at chemical potentials midway between those of the film's equilibria with its two neighbouring solids. In rev-vdW-DF2's tests of this slab with Cl, CO and an adatom, a finer k-mesh than the energies' moved an energy of adsorption by up to 0.008 eV (0.5%), a wider cell (where the site was the same) by 0.005 eV (0.3%), and more held layers by 0.05 eV (3.1%), where the percentages are of those energies' mean size.", "method": "Plane-wave PAW DFT in our DFT code. rev-vdW-DF2 made the structures and vibrations, from starts that learned potentials proposed, and r²SCAN+rVV10, optB88-vdW and RPBE are single points on those structures. optB88-vdW is close kin to rev-vdW-DF2, so their agreement shows little. RPBE has no dispersion, so it binds large fragments too weakly, to the slab and to each other. A star marks what is adsorbed. Energies are electronic, with no zero-point energy unless they say so. PET-MAD ran with D3 dispersion. The slab is Mo48Si24, with its lowest 32 atoms held, in a cell of 1.35 nm² by 25 Å, with a dipole correction. Its k-mesh is 2×2 shifted for structures and 3×3 shifted for energies, which are extrapolated from a Gaussian smearing of 0.2 eV. Each energy had a search for lower electronic states. rev-vdW-DF2's also tested for a magnet, and the other methods have spin only where it found one. In a bond or a structure the slab's atoms are marked (s) and the layer's (l), and z is from the slab's highest atom under the layer alone. Atoms count as bonded within 1.22 times the sum of their covalent radii plus 0.1 Å, and hollows of different stacking aren't told apart. Wavenumbers are with the slab held still, so by the reduced mass the stretch of a bond to one of its atoms is too low, by up to about half where that atom is much the lighter. The layer is held still too, so the stretch of a heavy atom's bond to one of its light atoms can be several times too low. The layer's copies are spectators, and whatever the equation names is added to them. Every structure has that same count, which stay whole on the slab but are arranged anew, and its energy is taken against the layer alone, as its own search arranged it, which needn't be the lowest way. What is added can squeeze the spectators into the rest of a small cell, which can cost more than on a wide face at this coverage. Only a metal atom that is added, bare or in a complex, may bond to spectators, and not if one of its ligands is their like. Any other bond to one counts as another species, and so as another step. Whether such a layer would form, or last at a process's temperature, isn't tested here. Each reactant and product is at its lowest found, in a cell of its own with the whole layer. But SiF4* was sought by landing the free molecule, so a lower form may lie behind a barrier. A path may pass through such a form, and the values still count from the given one.", "the_layer_alone_in_rev-vdW-DF2": {"copies_by_their_bonds": {"F to 1 Mo and 1 Si": 13, "F to 1 Si": 7}, "it_rebuilds_the_face": "It moves atoms of the slab by up to about 1.2 Å."}, "search": "The learned potential PET-MAD began 18 scans and 40 guesses with the bonds half made, tried tops in 208 further arrangements of the spectators, and refined the lowest. DFT tried 2 of its lowest paths, and a lower one may exist. Moves between sites, of the spectators too, are taken to be faster than the step.", "known_errors": ["Against 15 barriers of small molecules on Ru, Rh, Ir and NiAl, derived from measurements (three are those of functionals that match molecular beams, one of them RPBE), the mean absolute error was 0.41 eV (46% of the mean size) in rev-vdW-DF2, 0.50 (55%) in r²SCAN+rVV10, 0.35 (39%) in optB88-vdW and 0.16 (18%) in RPBE. On average rev-vdW-DF2 put the 7 from the gas 0.56 eV (77%) too low, the 5 splittings on the surface 0.29 eV (31%) too low and the 3 recombinations 0.28 eV (22%) too high. In rev-vdW-DF2, 29 differences between them of over 0.2 eV (0.87 on average) were 58% off, and 86% had the right sign. So rev-vdW-DF2 missed our pass mark (0.2 eV and 25%, with differences under 50% off and 85% right in sign). RPBE met it. Trends between faces are barely tested. No measured case had a halogen, a precursor or a large ligand, or was on Mo or a silicide.", "That check is of clean faces. Among spectators only two values were checked, water's binding among O on Ru and CO's barrier to burning among O on Rh (with 0.44 of a layer, against the measured 0.5), and the mean absolute error was 0.18 eV (20% of the mean size) in rev-vdW-DF2, 0.33 (37%) in r²SCAN+rVV10, 0.18 (21%) in optB88-vdW and 0.27 (30%) in RPBE. These are too few for a pass.", "A lower arrangement may exist. A fragment that is no step's reactant has seldom had such a start.", "Of 161 random states and tops on covered faces, a search twice as long from another seed found one lower by over 0.1 eV for 29 (18%), by 1.12 eV at most, and only a higher one for 25. It found one for 1 of the 2 that had none.", "In 14 random cases with no spin in the narrower cells, VASP's r²SCAN+rVV10 gave the saddles' heights over their two ends within 0.008 eV of this program's on average (1.0% of their mean size), and 0.04 eV at worst."], "outcome": "The top is a saddle that was converged on DFT's forces, with a negative curvature along its mode. DFT relaxations from its two sides gave the structures before and after it. Those could stop at 0.05 eV/Å, so either may be a shelf and no true minimum.", "top_above_the_reactants_eV": {"covered": {"r²SCAN+rVV10": 2.43, "optB88-vdW": 2.54, "RPBE": 3.57}, "clean": {"rev-vdW-DF2": 0.65, "r²SCAN+rVV10": 0.8, "optB88-vdW": 0.66, "RPBE": 1.05}}, "top_above_the_free_molecule_eV": {"covered": {"r²SCAN+rVV10": 2.16, "optB88-vdW": 2.21, "RPBE": 3.67, "signs": "agree"}, "clean": {"rev-vdW-DF2": 0.43, "r²SCAN+rVV10": 0.52, "optB88-vdW": 0.37, "RPBE": 1.15}}, "top_above_the_products_eV": {"covered": {"r²SCAN+rVV10": 1.74, "optB88-vdW": 1.65, "RPBE": 1.69}, "clean": {"rev-vdW-DF2": 1.08, "r²SCAN+rVV10": 1.06, "optB88-vdW": 1.1, "RPBE": 1.31}}, "reaction_energy_eV": {"covered": {"rev-vdW-DF2": 0.98, "r²SCAN+rVV10": 0.69, "optB88-vdW": 0.89, "RPBE": 1.89, "range": "1.20 eV, 108% of their mean size (0.29 eV without RPBE)", "signs": "agree"}, "clean": {"rev-vdW-DF2": -0.43, "r²SCAN+rVV10": -0.26, "optB88-vdW": -0.44, "RPBE": -0.26}}, "rise_of_the_top_from_the_clean_face_eV": {"r²SCAN+rVV10": 1.64, "optB88-vdW": 1.84, "RPBE": 2.52, "signs": "agree"}, "rates": {"about": "By transition-state theory, at kT/h over the highest in free energy of the top and the two sides, with no tunnelling, diffusion or count of equivalent paths. Where two fragments meet, a constant is per site, and is to be multiplied by both coverages. The adsorbate's atoms vibrate harmonically on a rigid slab, with imaginary modes and those under 50 cm⁻¹ raised to that, which understates the entropy of what is loosely bound. They leave out the layer's own vibrations and the entropy of its arrangements.", "°C": [200, 300, 400], "forward": {"rev-vdW-DF2_zero_point_change_to_the_top_eV": -0.03, "rev-vdW-DF2_prefactor_over_the_top_at_300_°C_per_s": "6.2e+10", "log10_rate_constant_per_s": {"rev-vdW-DF2": [-16.4, -11.7, -8.3], "r²SCAN+rVV10": [-14.8, -10.4, -7.2], "optB88-vdW": [-16.0, -11.3, -8.0], "RPBE": [-27.0, -20.4, -15.7], "range_without_RPBE": [1.3, 1.1]}}, "backward": {"rev-vdW-DF2_zero_point_change_to_the_top_eV": -0.02, "rev-vdW-DF2_prefactor_over_the_top_at_300_°C_per_s": "2.8e+12", "log10_rate_constant_per_s": {"rev-vdW-DF2": [-4.4, -1.5, 0.6], "r²SCAN+rVV10": [-6.0, -2.7, -0.5], "optB88-vdW": [-5.0, -1.9, 0.2], "RPBE": [-5.4, -2.2, 0.0], "range_without_RPBE": [1.2, 1.1]}}, "from_the_gas": {"about": "Of an ideal gas that is trapped at every collision, and then either leaves or takes this step, on 15 sites a nm². It assumes a free way to where the path begins, which may be a ready hole in the layer, so the real chance may be orders of magnitude lower.", "collisions_per_site_and_s_at_10_Pa": [7900.0, 7200.0, 6600.0], "log10_chance_per_collision_if_the_way_in_is_free": {"rev-vdW-DF2": [-29.5, -25.0, -21.7], "r²SCAN+rVV10": [-27.3, -23.2, -20.2], "optB88-vdW": [-27.9, -23.6, -20.5], "RPBE": [-43.4, -36.4, -31.4], "range": [16.1, 13.2, 11.2], "range_without_RPBE": [2.2, 1.8, 1.5]}}}, "in_rev-vdW-DF2": {"apart": {"SiF4*": "it lies clear of the slab", "F*": "F to 1 Mo and 1 Si", "SiF3*": "Si to 1 Si"}, "along_the_path": {"before": {"eV_against_the_top_on_the_structures_mesh": -1.59, "parting_Si2–F5_Å": 1.57, "bonded": "it lies clear of the slab"}, "top": {"eV_against_the_top_on_the_structures_mesh": 0.0, "parting_Si2–F5_Å": 2.06, "bonded": "Si to 1 Si; F to 1 Mo"}, "after": {"eV_against_the_top_on_the_structures_mesh": -0.27, "parting_Si2–F5_Å": 2.91, "bonded": "Si to 1 Si; F to 1 Mo"}}, "at_the_top": {"bonds_to_the_slab_Å": {"Si2–Si(s)": [2.5], "F5–Mo(s)": [2.02]}, "own_bonds_Å": {"F1–Si2": 1.59, "Si2–F4": 1.59, "Si2–F5": 2.06}, "bader_charge_e": -0.4, "bader_charges_e": {"F1": -0.83, "Si2": 2.79, "F3": -0.83, "F4": -0.82, "F5": -0.71}, "work_function_eV": {"the_layer_alone": 6.29, "with_it": 6.6}, "wavenumbers_cm-1": "99i 49 110 118 159 169 250 266 284 332 406 451 778 879 912", "to_the_nearest_spectators_Å": ["F5–F(l) 2.36", "F5–F(l) 2.47", "F1–F(l) 2.54"]}}, "doubts": ["Some of these results are doubtful; see the notes after them."], "notes_on_the_results": {"doubts": ["SiF4*, with the layer, moves an atom of the slab by about 1.17 Å, so it doesn't simply lie on the face as that was cut.", "F*, with the layer, moves an atom of the slab by about 1.13 Å, so it doesn't simply lie on the face as that was cut.", "SiF3*, with the layer, moves an atom of the slab by about 1.18 Å, so it doesn't simply lie on the face as that was cut.", "The top, with the layer, moves an atom of the slab by about 1.37 Å, so it doesn't simply lie on the face as that was cut."]}, "run_times": ["a search for a fragment's layers with the learned potential PET-MAD (104 atoms): 5,550 s on 16 vCPUs (AMD EPYC).", "anneals by molecular dynamics, and relaxations with a learned potential, and not DFT (92 atoms): 136 s on one shared H100.", "relaxations with a learned potential, and not DFT (92 atoms): 2 s on one shared H100.", "rev-vdW-DF2 relaxation of a slab in our DFT code, 5 runs (92 atoms): 102 to 182 s each on 16 vCPUs (AMD EPYC, Intel Xeon).", "rev-vdW-DF2 single point on a slab in our DFT code, with a search for lower electronic states, 4 runs (92 to 97 atoms): 50 to 447 s each on 16 vCPUs (AMD EPYC, Intel Xeon).", "a search for a fragment's poses with the learned potential PET-MAD (77 atoms): 509 s on 16 vCPUs (AMD EPYC).", "a search for a step's saddles with the learned potential PET-MAD, 2 runs (77 to 97 atoms): 2,081 to 5,625 s each on 16 vCPUs (AMD EPYC, Intel Xeon).", "a search for a fragment's poses among spectators with the learned potential PET-MAD (97 atoms): 1,089 s on 16 vCPUs (Intel Xeon).", "rev-vdW-DF2 search for a saddle and its ends in our DFT code, with the learned potential PET-MAD choosing the steps (97 atoms): 1,808 s on 16 vCPUs (Intel Xeon).", "r²SCAN+rVV10 single point on a slab in our DFT code, with a search for lower electronic states, 2 runs (92 to 97 atoms): 194 to 632 s each on 16 vCPUs (AMD EPYC, Intel Xeon).", "optB88-vdW single point on a slab in our DFT code, with a search for lower electronic states, 2 runs (92 to 97 atoms): 129 to 208 s each on 16 vCPUs (Intel Xeon).", "RPBE single point on a slab in our DFT code, with a search for lower electronic states, 2 runs (92 to 97 atoms): 71 to 86 s each on 16 vCPUs (AMD EPYC, Intel Xeon).", "rev-vdW-DF2 force constants of an adsorbate by finite differences in our DFT code (97 atoms): 666 s on 16 vCPUs (AMD EPYC)."]}